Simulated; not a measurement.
{"material": "amorphous Ti₄₁Sr₃₁Zr₂₈ oxide", "family": "amorphous high-κ oxides", "design": {"base": "Ti", "second": "Zr", "second_percent": 28, "third": "Sr", "third_percent": 31, "fourth": null, "fourth_percent": 0, "nitrogen": 0}, "nominal_atomic_percent": {"O": 62.83, "Sr": 11.52, "Ti": 15.24, "Zr": 10.41}, "method": "One cell of this glass, which learned potentials quenched from the melt and DFT then relaxed. One cell's values scatter about the glass's. Springs kept the hot anions from pairing. So fast a quench leaves more disorder than a real glass has, and the composition may really crystallise or unmix. VASP then calculated the cells in r²SCAN+rVV10 at one k-point, without spin. A cell counts as relaxed if no force is over 0.15 eV/Å. A learned potential proposes how the ions follow a strain or a field, and directions in which it slides are pinned. That can leave one cell's modulus a fifth too high. The moduli are Voigt's averages, an upper bound. Neighbours are counted within 1.32 times the cation's usual distance to its three nearest anions, and their means are over the cations. The mean bond length averages each kind of bond's median. The formation energy is from the elements' crystals and molecules, whose runs had their own cutoff and k-meshes, with no correction. The electrons' responses are plain r²SCAN's. The spectrum is of independent electrons on a finer mesh, with the empty bands raised by HSE06's shift. Tauc's line is fitted where α is 30,000 to 200,000 per cm, and no gap is given where it ends well below the cells' lowest transitions. The index is at 633 nm, from ε∞ in a finite field, with that spectrum's dispersion.", "check_against_measurements": {"summary": "Against measurements on dense films and bulk glasses of oxides and oxynitrides, this method's mean error, and its root-mean-square error in a change, were: density 1% low and 5% (45 cases); Young's modulus 18% low and 21% (29 cases); index 1% high and 3% (34 cases); dielectric constant κ 3% low and 37% (76 cases); Tauc gap 13% low and 23% (31 cases, and 1 with no value). Over amorphous materials of all sorts, they were 1% high and 2% for 50 bond lengths, and 1% high and 13% for 53 coordination numbers. No formation energy or thermal conductivity was compared.", "properties": {"density": {"bar": "met", "least_change_taken_as_resolved": "12%"}, "Young's modulus": {"bar": "missed, with an error in a change of 21% (23% among films), against a bar of 11% and 64% for predicting no change", "least_change_taken_as_resolved": "26%"}, "refractive index": {"bar": "missed, with an error in a change of 4.1% among films, against a bar of 3.5% and 19% for predicting no change", "least_change_taken_as_resolved": "7%"}, "dielectric constant κ": {"bar": "missed, with an error in a change of 37% (45% among films), against a bar of 15% and 90% for predicting no change", "least_change_taken_as_resolved": "57%"}, "Tauc gap": {"bar": "missed, with an error in a change of 23%, against a bar of 9% and 39% for predicting no change", "least_change_taken_as_resolved": "26%"}, "mean bond length": {"bar": "missed, with an error in a change of 2.7% among films, against a bar of 2% and 22% for predicting no change", "least_change_taken_as_resolved": "4%"}, "mean coordination number": {"bar": "missed, with an error in a change of 13% (15% among films), against a bar of 10% and 69% for predicting no change", "least_change_taken_as_resolved": "17%"}}}, "atoms_in_the_cell": {"O": 63, "Sr": 11, "Ti": 15, "Zr": 11}, "density_g_per_cm3": 4.555, "youngs_modulus_gpa": 100.493, "mean_coordination": 6.216, "mean_bond_length_angstrom": 2.218, "formation_energy_ev_per_atom": -3.484, "bulk_modulus_gpa": 85.276, "shear_modulus_gpa": 38.545, "failures": [], "structure_from_the_learned_potential": {"cubic_cell_side_angstrom": 11.056, "positions_angstrom": {"O": [[7.143, 9.279, 2.282], [7.766, 7.993, 10.839], [4.571, 0.139, 8.064], [8.689, 10.745, 3.773], [2.499, 9.464, 0.128], [3.297, 10.713, 5.159], [7.341, 3.207, 0.799], [5.225, 2.25, 6.079], [5.28, 4.753, 5.917], [6.913, 8.388, 8.54], [0.455, 0.477, 4.467], [9.871, 6.028, 9.808], [1.37, 2.17, 7.174], [9.741, 3.806, 7.145], [3.516, 5.271, 2.026], [10.077, 7.996, 7.632], [0.796, 7.278, 0.495], [8.075, 8.449, 5.503], [0.057, 3.223, 5.018], [5.804, 8.072, 4.24], [4.227, 5.33, 8.074], [9.967, 9.437, 9.719], [4.306, 8.383, 6.581], [2.935, 8.181, 4.217], [2.094, 10.802, 7.738], [10.016, 6.438, 5.511], [6.037, 10.463, 5.062], [7.862, 4.68, 5.093], [2.751, 2.306, 4.825], [10.613, 8.921, 4.118], [1.699, 5.116, 6.285], [4.035, 10.279, 2.201], [0.78, 1.319, 2.161], [9.695, 2.811, 2.606], [10.963, 0.754, 8.823], [5.343, 10.182, 10.517], [1.443, 3.664, 2.696], [5.281, 8.087, 0.928], [2.565, 6.031, 10.117], [5.762, 6.21, 10.267], [9.053, 0.497, 1.252], [8.193, 6.483, 2.246], [1.366, 8.778, 9.139], [1.63, 3.492, 0.055], [5.392, 3.766, 3.423], [10.475, 2.328, 10.692], [3.426, 1.93, 1.753], [7.335, 2.103, 4.161], [3.542, 2.635, 8.251], [9.963, 8.834, 1.463], [0.335, 10.718, 0.424], [7.943, 0.947, 9.407], [6.22, 0.685, 1.643], [6.281, 3.414, 8.576], [0.746, 4.125, 8.781], [0.895, 8.816, 6.292], [2.665, 0.861, 10.3], [9.64, 10.311, 6.619], [4.176, 8.191, 9.221], [1.4, 9.823, 2.557], [10.643, 4.751, 1.057], [8.052, 5.974, 7.806], [4.342, 3.865, 10.962]], "Sr": [[5.529, 1.748, 10.358], [3.27, 4.86, 4.429], [9.951, 5.24, 3.329], [2.984, 7.718, 1.766], [8.503, 3.795, 9.581], [6.158, 6.909, 6.576], [2.396, 7.085, 7.591], [6.864, 10.613, 7.582], [9.42, 1.414, 5.462], [4.776, 1.184, 3.672], [6.105, 5.304, 1.565]], "Ti": [[4.453, 9.04, 4.988], [1.171, 2.226, 3.971], [8.323, 8.059, 1.489], [0.606, 8.937, 10.863], [5.567, 9.963, 1.302], [5.754, 8.099, 10.115], [3.016, 3.665, 1.302], [11.012, 2.967, 1.343], [9.917, 8.391, 5.731], [0.647, 3.83, 6.83], [4.938, 3.622, 7.486], [6.318, 3.53, 4.884], [7.281, 9.495, 4.2], [8.957, 5.263, 6.423], [4.196, 5.348, 9.86]], "Zr": [[0.1, 9.94, 7.894], [1.337, 2.178, 9.311], [8.787, 7.557, 9.05], [3.309, 10.057, 9.273], [9.564, 0.409, 10.337], [3.268, 1.136, 6.755], [2.309, 0.18, 1.232], [1.558, 9.665, 4.594], [7.825, 1.869, 2.146], [0.599, 5.461, 10.536], [10.424, 10.532, 2.55]]}}, "structure_relaxed_by_dft": {"cubic_cell_side_angstrom": 11.042, "positions_angstrom": {"O": [[7.141, 9.257, 2.287], [7.754, 7.958, 10.835], [4.565, 0.149, 8.06], [8.671, 10.745, 3.776], [2.5, 9.447, 0.126], [3.297, 10.703, 5.144], [7.338, 3.21, 0.802], [5.208, 2.248, 6.07], [5.258, 4.75, 5.902], [6.904, 8.386, 8.531], [0.451, 0.487, 4.448], [9.863, 6.026, 9.803], [1.351, 2.169, 7.15], [9.713, 3.783, 7.144], [3.512, 5.28, 2.008], [10.083, 7.986, 7.625], [0.805, 7.268, 0.504], [8.075, 8.425, 5.496], [0.053, 3.244, 5.007], [5.8, 8.049, 4.246], [4.21, 5.33, 8.054], [9.936, 9.42, 9.711], [4.291, 8.368, 6.565], [2.924, 8.164, 4.207], [2.091, 10.792, 7.716], [10.019, 6.409, 5.521], [6.029, 10.448, 5.055], [7.842, 4.68, 5.093], [2.749, 2.3, 4.813], [10.612, 8.919, 4.117], [1.712, 5.106, 6.271], [4.039, 10.26, 2.201], [0.788, 1.325, 2.144], [9.69, 2.789, 2.622], [10.957, 0.753, 8.815], [5.332, 10.156, 10.504], [1.453, 3.665, 2.693], [5.285, 8.068, 0.933], [2.558, 6.027, 10.098], [5.755, 6.2, 10.25], [9.043, 0.5, 1.25], [8.188, 6.47, 2.269], [1.367, 8.769, 9.13], [1.628, 3.485, 0.055], [5.377, 3.757, 3.41], [10.454, 2.334, 10.676], [3.434, 1.927, 1.749], [7.317, 2.101, 4.163], [3.52, 2.642, 8.249], [9.949, 8.83, 1.466], [0.335, 10.709, 0.414], [7.924, 0.955, 9.392], [6.216, 0.677, 1.638], [6.262, 3.42, 8.568], [0.747, 4.132, 8.764], [0.9, 8.801, 6.281], [2.669, 0.858, 10.284], [9.635, 10.299, 6.603], [4.169, 8.171, 9.203], [1.404, 9.819, 2.544], [10.627, 4.738, 1.071], [8.04, 5.966, 7.811], [4.338, 3.855, 10.945]], "Sr": [[5.505, 1.737, 10.336], [3.258, 4.852, 4.408], [9.927, 5.199, 3.342], [2.989, 7.715, 1.761], [8.486, 3.792, 9.568], [6.155, 6.899, 6.564], [2.387, 7.072, 7.576], [6.848, 10.611, 7.565], [9.412, 1.43, 5.48], [4.779, 1.176, 3.672], [6.101, 5.312, 1.558]], "Ti": [[4.443, 9.021, 4.969], [1.165, 2.232, 3.965], [8.316, 8.042, 1.494], [0.607, 8.928, 10.856], [5.57, 9.946, 1.303], [5.741, 8.095, 10.1], [3.019, 3.66, 1.301], [10.997, 2.952, 1.336], [9.923, 8.37, 5.734], [0.641, 3.834, 6.822], [4.919, 3.626, 7.474], [6.3, 3.531, 4.879], [7.281, 9.481, 4.201], [8.941, 5.251, 6.427], [4.19, 5.339, 9.845]], "Zr": [[0.102, 9.928, 7.884], [1.351, 2.179, 9.287], [8.78, 7.556, 9.046], [3.301, 10.038, 9.256], [9.553, 0.407, 10.319], [3.26, 1.137, 6.74], [2.313, 0.183, 1.226], [1.555, 9.657, 4.581], [7.814, 1.867, 2.15], [0.599, 5.453, 10.535], [10.415, 10.526, 2.543]]}}, "run_times": ["melt and quench on the learned potential PET-MAD-S 1.6 (with VASP's single points, to correct its pressure), 6 runs (97 to 102 atoms): 7,064 to 11,314 s each on 4 vCPUs (AMD EPYC).", "r²SCAN+rVV10 relaxation in VASP, 6 runs (97 to 102 atoms): 331 to 3,085 s each on 16 vCPUs (AMD EPYC, Intel Xeon).", "r²SCAN response to a field in VASP, 4 runs (97 to 102 atoms): 992 to 2,251 s each on 16 vCPUs (AMD EPYC, Intel Xeon).", "r²SCAN+rVV10 force constants in VASP, 4 runs (97 to 102 atoms): 685 to 1,008 s each on 16 vCPUs (AMD EPYC, Intel Xeon).", "r²SCAN+rVV10 elastic constants in VASP, 6 runs (97 to 102 atoms): 1,015 to 1,769 s each on 16 vCPUs (AMD EPYC, Intel Xeon).", "HSE06 levels in VASP, 4 runs (97 to 102 atoms): 234 to 535 s each on 16 vCPUs (AMD EPYC, Intel Xeon).", "r²SCAN optical spectrum in VASP, 4 runs (97 to 102 atoms): 687 to 1,266 s each on 16 vCPUs (AMD EPYC, Intel Xeon)."]}